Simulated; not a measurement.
{"formula": "Sr2Ir3PdAs4", "space_group": "P-4m2", "property": "electric field gradients and quadrupole couplings", "method": {"name": "r²SCAN", "program": "dft", "known_error": "These runs use's own PAW data, which differ from the ground state's."}, "notes": ["The gradients are for atoms at rest. Vzz is the tensor's principal value of largest size. A coupling is the size of eQVzz/h, for the isotope's tabulated quadrupole moment Q (Stone, IAEA, INDC(NDS)-0833, 2021). A site's number counts its element's sites in the structure's order.", "Spin–orbit coupling is left out, which can move the gradients at and beside Ir. In our tests it moved some heavy elements' by next to nothing, and Bi's in Bi₂Se₃ by over half."], "caution": "Some of these results are doubtful; see the notes after them.", "structure": {"cell": {"a": 4.42, "c": 9.789}, "sites": [["Sr", "2g", 0, 0.5, 0.2564], ["Ir", "1a", 0, 0, 0], ["Ir", "2g", 0, 0.5, 0.6139], ["Pd", "1b", 0.5, 0.5, 0], ["As", "1c", 0.5, 0.5, 0.5], ["As", "1d", 0, 0, 0.5], ["As", "2g", 0, 0.5, 0.866]], "relaxed_in": "r²SCAN", "starting_structure": "a calculated one from the Alexandria database"}, "values": {"sites": {"Sr": {"Vzz_1e21_V_per_m2": -0.86, "asymmetry": 0.82, "isotope": "87Sr", "quadrupole_coupling_size_MHz": 6.32, "highest_NQR_line_MHz": 0.992}, "Ir1": {"Vzz_1e21_V_per_m2": -5.72, "asymmetry": 0.0, "Vzz_axis": "along c", "isotope": "191Ir", "quadrupole_coupling_size_MHz": 113, "highest_NQR_line_MHz": 56.5}, "Ir2": {"Vzz_1e21_V_per_m2": -4.15, "asymmetry": 0.12, "Vzz_axis": "along c (towards a neighbouring As)", "isotope": "191Ir", "quadrupole_coupling_size_MHz": 81.8, "highest_NQR_line_MHz": 41.0}, "Pd": {"Vzz_1e21_V_per_m2": null}, "As1": {"Vzz_1e21_V_per_m2": -7.21, "asymmetry": 0.0, "isotope": "75As", "quadrupole_coupling_size_MHz": 54.2, "highest_NQR_line_MHz": 27.1}, "As2": {"Vzz_1e21_V_per_m2": -7.21, "asymmetry": 0.0, "isotope": "75As", "quadrupole_coupling_size_MHz": 54.2, "highest_NQR_line_MHz": 27.1}, "As3": {"Vzz_1e21_V_per_m2": 1.52, "asymmetry": 0.35, "isotope": "75As", "quadrupole_coupling_size_MHz": 11.4, "highest_NQR_line_MHz": 5.82}}}, "ground_state": {"method": "r²SCAN", "program": "dft", "energy_above_hull_meV_per_atom": 64, "magnetic_order": "none"}, "notes_on_the_results": {"notes": ["In 10²¹ V/m², Vzz comes out as +6.0 (asymmetry 0.00) at Pd. That isn't given as a value, since it's what is left of large parts that cancel, on which our codes have disagreed.", "By Löwdin's projections in the DFT code, Ir1's d orbitals hold 8.14 electrons, and dxy + dx²−y² − (dxz + dyz)/2 − dz² is −0.22, with z along the axis of Vzz; Ir2's d orbitals hold 8.09 electrons, and dxy + dx²−y² − (dxz + dyz)/2 − dz² is −0.17, with z along the axis of Vzz. These counts move charge from anions to cations, so they compare only between sites with like neighbours, and to about 0.03 electron. A positive imbalance makes Vzz more positive, but uneven p orbitals, which aren't counted, often outweigh it.", "The gradient at Ir1 and Ir2 is less sure than the known error says.", "At Sr, As1, As2 and As3, a coarser mesh of k-points may change the gradient by up to a quarter, or by 0.04 × 10²¹ V/m² where it is small.", "Where the asymmetry is near 1, Vzz's sign and axis say little."]}, "run_times": {"this_property": ["r²SCAN single point with electric field gradients (10 atoms, 2,028 k-points): 4.6 min on 4 vCPUs (Intel Xeon).", "r²SCAN single point with electric field gradients on a coarser k-mesh as a check (10 atoms, 968 k-points): 72 s on 4 vCPUs (Intel Xeon).", "r²SCAN single point (10 atoms, 486 k-points): 38 s on 4 vCPUs (AMD EPYC).", "Together these used 26 vCPU-minutes."]}}